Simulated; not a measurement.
{"formula": "Cr4RuRh", "space_group": "F-43m", "property": "magnetic ordering temperature, exchange couplings and magnons", "method": {"name": "r²SCAN linear response, with a classical Monte Carlo", "program": "The DFT code and UppASD 6.0.2"}, "notes": ["The spins are turned slightly, with all the electrons free to relax, and the energy is mapped on E = −Σ J e·e over pairs of unit vectors, so a positive J favours parallel spins.", "The response is on a k-mesh of 1,331 points, with 72 empty bands and a smearing of 0.1 eV.", "The Curie–Weiss temperature is much rougher than an ordering temperature, and can have the wrong sign where couplings compete.", "A coupling's neighbours are the number of such pairs that an atom of its first site has, on average.", "The remaining notes are on the crystal's structure and ground state.", "r²SCAN puts the magnetic metals Cr, Fe and Co too low in energy beside many of their compounds, so one that has been made can seem unstable, most of all where that element is among its competing phases."], "caution": "Some of these results are doubtful; see the notes after them.", "structure": {"cell": {"a": 6.626}, "sites": [["Cr", "16e", 0.6253, 0.6253, 0.6253], ["Ru", "4a", 0, 0, 0], ["Rh", "4c", 0.25, 0.25, 0.25]], "relaxed_in": "r²SCAN", "starting_structure": "a calculated one from the Alexandria database"}, "values": {"neel_temperature_K": 16, "mean_field_temperature_K": 45, "curie_weiss_temperature_K": -86, "model_keeps_the_order": true, "magnon_bandwidth_meV": 193, "mean_spins_with_what_they_induce_μB": {"Cr": 0.22}, "chief_couplings": [{"pair": "Cr–Cr", "distance_Å": 2.34, "neighbours": 6, "spins": "67% opposed", "J_meV": -3.91}, {"pair": "Cr–Cr", "distance_Å": 4.06, "neighbours": 12, "spins": "67% opposed", "J_meV": -0.07}, {"pair": "Cr–Cr", "distance_Å": 4.69, "neighbours": 6, "spins": "parallel", "J_meV": 0.7}, {"pair": "Cr–Cr", "distance_Å": 4.69, "neighbours": 6, "spins": "parallel", "J_meV": -0.29}, {"pair": "Cr–Cr", "distance_Å": 5.24, "neighbours": 6, "spins": "67% opposed", "J_meV": -0.11}, {"pair": "Cr–Cr", "distance_Å": 5.24, "neighbours": 6, "spins": "67% opposed", "J_meV": -0.05}, {"pair": "Cr–Cr", "distance_Å": 7.03, "neighbours": 3, "spins": "67% opposed", "J_meV": -0.34}, {"pair": "Cr–Cr", "distance_Å": 7.03, "neighbours": 3, "spins": "67% opposed", "J_meV": -0.25}, {"pair": "Cr–Cr", "distance_Å": 7.03, "neighbours": 12, "spins": "67% opposed", "J_meV": 0.02}]}, "ground_state": {"method": "r²SCAN", "program": "dft", "energy_above_hull_meV_per_atom": 224, "magnetic_order": "antiferromagnetic", "kind_of_order_is_decided_in_this_method": false}, "notes_on_the_results": {"notes": ["With all its spins parallel, the crystal lies 0.21 meV per spin above this order in r²SCAN, which is far less than in the model. So its spins don't follow the model, and none of these values can be relied on.", "In this calculation it is a metal.", "All of one atom's couplings add up to: Cr +12.0 meV. In such a sum each counts as positive where it favours this order. The model fades them out between 7 and 14 Å, and each sum is of the faded ones, though the chief couplings are given whole. Pairs that the crystal's symmetry relates have different couplings in this order, which no Heisenberg model on a rigid lattice would give. The couplings are therefore averaged for all but the magnons, and then add up to: Cr +11.8 meV. In the model, parallel spins lie 17 meV per spin above this order, with the structure held.", "In the model this order is stable against every small turn, so no spiral, canting or other order lies lower.", "Moments this small change their size as they turn, which the model leaves out, so the temperatures may be wrong by a factor of two or more. Couplings that oppose this order cancel 52% of those that favour it. The Monte Carlo's figure is sensitive to errors in that share.", "The magnons are from linear spin-wave theory without anisotropy, and a softer mode lies below the long waves, so no speed is given for them. The higher magnons would be broadened by the electrons' spin flips. The model holds these small moments at a fixed size, so its magnons may be far off.", "The remaining notes are on the crystal's structure and ground state.", "The magnetic order is undecided, since the lowest states are too close to rank with confidence. DFT often gives a metal weak moments that the real one lacks, so this one's may not be real."]}, "run_times": {"this_property": ["r²SCAN single point (6 atoms, 192 k-points, spin-polarised, light settings): 11 s on 4 vCPUs (AMD EPYC).", "r²SCAN single point with exchange couplings (6 atoms, 11×11×11 k-mesh, spin-polarised): 25 min on 16 vCPUs (AMD EPYC).", "UppASD, classical Heisenberg Monte Carlo temperature scan with the model's ground state and spin waves (4 spins and 1,228 couplings per cell, supercells of some thousands of spins): 45 s on 16 vCPUs (Intel Xeon).", "Together these used 6.9 vCPU-hours."]}}